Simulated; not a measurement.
{"formula": "Ca2Ni2RhGe2", "space_group": "Pmma", "property": "electric field gradients and quadrupole couplings", "method": {"name": "r²SCAN", "program": "our DFT code", "known_error": "In our tests on 74 crystals, 83 quadrupole couplings of various elements lay typically 10% from the measured ones, and within 25% four times in five, though small ones can be far off."}, "notes": ["The gradients are for atoms at rest. Vzz is the tensor's principal value of largest size. A coupling is the size of eQVzz/h, for the isotope's tabulated quadrupole moment Q (Stone, IAEA, INDC(NDS)-0833, 2021). A site's number counts its element's sites in the structure's order.", "The gradient at Ni is less sure than the known error says. In our repeats of gradients over 0.3 × 10²¹ V/m² that passed our other checks, our DFT code's and VASP's sizes differed by over a quarter at 17 of 48 sites of Ni and 12 of 44 of Ir, against 4% of all others."], "caution": "Some of these results are doubtful; see the notes after them.", "values": {"sites": {"Ca1": {"Vzz_1e21_V_per_m2": -3.86, "asymmetry": 0.94, "Vzz_axis": "towards a neighbouring Rh", "isotope": "43Ca", "quadrupole_coupling_size_MHz": 3.81, "highest_NQR_line_MHz": 0.74}, "Ca2": {"Vzz_1e21_V_per_m2": 3.45, "asymmetry": 0.02, "Vzz_axis": "along b", "isotope": "43Ca", "quadrupole_coupling_size_MHz": 3.4, "highest_NQR_line_MHz": 0.728}, "Ni": {"Vzz_1e21_V_per_m2": 3.02, "asymmetry": 0.97, "isotope": "61Ni", "quadrupole_coupling_size_MHz": 11.8, "highest_NQR_line_MHz": 6.78}, "Rh": {"Vzz_1e21_V_per_m2": 3.78, "asymmetry": 0.13}, "Ge1": {"Vzz_1e21_V_per_m2": 10.6, "asymmetry": 0.87, "isotope": "73Ge", "quadrupole_coupling_size_MHz": 50.2, "highest_NQR_line_MHz": 7.83}, "Ge2": {"Vzz_1e21_V_per_m2": -6.17, "asymmetry": 0.76, "isotope": "73Ge", "quadrupole_coupling_size_MHz": 29.3, "highest_NQR_line_MHz": 4.64}}}, "structure": {"cell": {"a": 9.136, "b": 4.056, "c": 6.954}, "sites": [["Ca", "2a", 0, 0, 0], ["Ca", "2f", 0.25, 0.5, 0.3374], ["Ni", "4j", 0.0676, 0.5, 0.6562], ["Rh", "2e", 0.25, 0, 0.6855], ["Ge", "2c", 0, 0, 0.5], ["Ge", "2f", 0.25, 0.5, 0.899]], "relaxed_in": "r²SCAN", "starting_structure": "a calculated one, made by putting other elements into a structure from the Materials Project or the Crystallography Open Database and relaxing it with the learned potential PET-OMat"}, "ground_state": {"method": "r²SCAN", "program": "our DFT code", "energy_above_hull_meV_per_atom": 39, "magnetic_order": "none"}, "notes_on_the_results": {"notes": ["At Ni, Rh, Ge1 and Ge2, a coarser mesh of k-points may change the gradient by up to a quarter, or by 0.04 × 10²¹ V/m² where it is small.", "Where the asymmetry is near 1, Vzz's sign and axis say little."]}, "run_times": {"this_property": ["Our DFT code, r²SCAN single point with electric field gradients, 2 runs (14 atoms): 16 s (360 k-points) and 19 s (770 k-points) on 16 vCPUs (AMD EPYC)."]}}